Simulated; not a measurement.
{"formula": "MgZnSnF6", "space_group": "P312", "property": "dielectric response", "method": {"name": "r²SCAN perturbation theory, at 0 K", "program": "dft", "known_error": "In our tests against measurements, in r²SCAN, electronic permittivities of main-group and closed-shell compounds were typically 4% too high (65 crystals), and static ones from 20 to 40 were 16% off (20, mostly measured at room temperature)."}, "notes": ["The indices and the reflectance, at normal incidence, hold well below the gap and above the vibrations, and the polarisability is by Clausius and Mossotti's relation. A single permittivity is a mean over directions, and the single index and the reflectance follow from the mean electronic permittivity. The principal indices are listed lowest first, and the birefringence is their spread.", "Tensors have x along a and y in the plane of a and b, and a Born tensor is that of the atom at its site's listed position, with a row for each direction of the field.", "The listed frequencies are harmonic, at Γ and transverse, with each degenerate set given once. Stability away from Γ wasn't calculated.", "The static permittivity is for a cell that keeps its shape, so it leaves out any part from a piezoelectric strain.", "The values leave out spin–orbit coupling.", "The remaining notes are on the crystal's structure and ground state.", "The gap of a halide in r²SCAN is typically 25 to 35% too narrow, by our tests."], "values": {"static_permittivity": 20.5, "electronic_permittivity": 2.66, "ionic_permittivity": 17.8, "refractive_index": 1.63, "principal_refractive_indices": [1.628, 1.628, 1.642], "birefringence": 0.014, "reflectance_below_the_gap": 0.058, "electronic_polarisability_Å3_per_formula_unit": 10.6, "static_permittivity_tensor": [[21.2, 0, 0], [0, 21.2, 0], [0, 0, 18.9]], "electronic_permittivity_tensor": [[2.65, 0, 0], [0, 2.65, 0], [0, 0, 2.7]], "born_charges_e": [{"site": "Mg", "mean": 2.15, "tensor": [[2.18, 0, 0], [0, 2.18, 0], [0, 0, 2.1]]}, {"site": "Zn", "mean": 2.37, "tensor": [[2.36, 0, 0], [0, 2.36, 0], [0, 0, 2.39]]}, {"site": "Sn", "mean": 3.19, "tensor": [[3.07, 0, 0], [0, 3.07, 0], [0, 0, 3.41]]}, {"site": "F", "mean": -1.28, "tensor": [[-1.56, -0.08, 0.77], [-0.05, -0.97, 0.07], [0.71, 0.1, -1.32]]}], "infrared_active_frequencies_cm-1": [87, 88, 126, 132, 138, 167, 202, 274, 291, 330, 364, 401, 436], "permittivity_that_each_adds": [9.89, 1.16, 3.42, 0.08, 0.24, 0.14, 1.41, 0.03, 0.01, 0.38, 0.58, 0.22, 0.24], "other_optical_frequencies_cm-1": [208, 399, 442], "highest_polar_longitudinal_frequency_cm-1": 515}, "structure": {"cell": {"a": 5.294, "c": 5.104}, "sites": [["Mg", "1a", 0, 0, 0], ["Zn", "1c", "1/3", "2/3", 0], ["Sn", "1f", "2/3", "1/3", 0.5], ["F", "6l", 0.0284, 0.3273, 0.2137]], "relaxed_in": "r²SCAN", "starting_structure": "a calculated one from the Alexandria database"}, "ground_state": {"method": "r²SCAN", "program": "dft", "energy_above_hull_meV_per_atom": 58, "magnetic_order": "none"}, "notes_on_the_results": {"notes": ["Of the 17.8 that the ions add to the mean permittivity, 9.89 comes from the vibration at 87 cm⁻¹ (kinetic energy 54% Sn and 37% F) and 3.42 from that at 126 cm⁻¹ (72% F and 25% Sn). The polar vibrations' mean frequency, weighted by what each adds and taken over inverse squares, is 101 cm⁻¹.", "The lowest optical vibration's kinetic energy is 54% Sn and 37% F, and the highest one's 100% F."]}, "run_times": {"this_property": ["r²SCAN DFPT Γ-point phonons, permittivity and Born charges with their ground state (9 atoms, 81 k-points, further k-points of its own for the field's response): 20 s on 16 vCPUs (AMD EPYC)."]}}